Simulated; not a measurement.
{"formula": "InBr2F", "space_group": "C2/m", "property": "spin–orbit splittings at the band edges", "method": {"name": "r²SCAN with spin–orbit coupling", "program": "dft", "known_error": "In our tests on 11 semiconductors with no atom heavier than tellurium, r²SCAN's split-off energies were typically 5% under the measured ones (in Carrier and Wei, arXiv:cond-mat/0403409), while its gaps are usually too narrow, and its spin splittings have had only one test against measurement (Sakano et al., arXiv:1205.3005)."}, "notes": ["The bands, and so the gap, were made self-consistent with spin–orbit coupling, with no atom moved.", "The crystal has an inversion, which with time reversal keeps every level twofold, so no band's spins are split.", "Coordinates of k are in the reciprocal axes of the conventional cell.", "The remaining notes are on the crystal's structure and ground state.", "The gap of a halide in r²SCAN+rVV10 is typically 25 to 35% too narrow, by our tests."], "values": {"r²SCAN_gap_without_the_coupling_eV": 3.24, "r²SCAN_gap_with_the_coupling_eV": 3.22, "valence_top_at": "zone-boundary point k = (0, 1, 0)", "conduction_bottom_at": "Γ", "valence_spin_splitting_meV": 0, "valence_spin_splitting_coefficient_α_eV_Å": 0, "conduction_spin_splitting_meV": 0, "conduction_spin_splitting_coefficient_α_eV_Å": 0}, "structure": {"cell": {"a": 6.769, "b": 10.487, "c": 6.667, "beta": 108.02}, "sites": [["In", "4g", 0, 0.162, 0], ["Br", "8j", 0.2405, 0.1726, 0.7498], ["F", "4i", 0.1557, 0, 0.1678]], "relaxed_in": "r²SCAN+rVV10", "starting_structure": "a calculated one, made by putting other elements into a structure from the Materials Project or the Crystallography Open Database and relaxing it with the learned potential PET-OMat"}, "ground_state": {"method": "r²SCAN+rVV10", "program": "dft", "energy_above_hull_meV_per_atom": 53, "magnetic_order": "none"}, "notes_on_the_results": {"notes": ["Without the coupling, neither edge is a threefold level that lies clear of the other bands, so no split-off energy is given.", "The remaining notes are on the crystal's structure and ground state.", "Another structure of this formula, one from Alexandria in space group Immm, lies 45 meV per atom below the crystal."]}, "run_times": {"this_property": ["r²SCAN single point, 2 runs (8 atoms): 11 s (45 k-points) and 23 s (180 k-points) on 4 vCPUs (Intel Xeon).", "r²SCAN single point with band energies, 2 runs (8 atoms, 45 k-points): 8 s (bands at 10 k-points) and 24 s (bands at 75 k-points) on 4 vCPUs (Intel Xeon).", "r²SCAN+SOC single point with band energies (8 atoms, 45 k-points, with a search for the band edges over many further k-points): 8 s on 16 vCPUs (Intel Xeon).", "Together these used 6.5 vCPU-minutes."]}}